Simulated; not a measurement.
{"formula": "Ta3Mn8Si", "space_group": "P3m1", "property": "electric field gradients and quadrupole couplings", "method": {"name": "r²SCAN", "program": "dft", "known_error": "In our tests on 74 crystals, none a known magnet or with a U, 83 quadrupole couplings lay typically 10% from the measured ones, but small ones can be far off, and in four salts with nearly degenerate d orbitals Fe's Mössbauer splittings were mostly 1.6 to 3 times too large."}, "notes": ["The gradients are for atoms at rest. Vzz is the tensor's principal value of largest size. A coupling is the size of eQVzz/h, for the isotope's tabulated quadrupole moment Q (Stone, IAEA, INDC(NDS)-0833, 2021). A site's number counts its element's sites in the structure's order.", "Spin–orbit coupling is left out, which can move the gradients at and beside Ta. In our tests it moved some heavy elements' by next to nothing, and Bi's in Bi₂Se₃ by over half.", "The remaining notes are on the crystal's structure and ground state.", "A non-collinear magnetic order, of which none was calculated, may be lower.", "r²SCAN can give a metal moments that are too large, or that the real one lacks, and can choose the wrong order."], "caution": "Some of these results are doubtful; see the notes after them.", "values": {"sites": {"Ta1": {"Vzz_1e21_V_per_m2": -16.1, "asymmetry": 0.46, "isotope": "181Ta", "quadrupole_coupling_size_MHz": 1237, "highest_NQR_line_MHz": 259}, "Ta2": {"Vzz_1e21_V_per_m2": -3.5, "asymmetry": 0.16, "isotope": "181Ta", "quadrupole_coupling_size_MHz": 268, "highest_NQR_line_MHz": 57.3}, "Ta3": {"Vzz_1e21_V_per_m2": 11.1, "asymmetry": 0.51, "isotope": "181Ta", "quadrupole_coupling_size_MHz": 854, "highest_NQR_line_MHz": 178}, "Mn1": {"Vzz_1e21_V_per_m2": -1.35, "asymmetry": 0.24, "Vzz_axis": "at 35° to its shortest bond (to Mn)", "isotope": "55Mn", "quadrupole_coupling_size_MHz": 10.8, "highest_NQR_line_MHz": 3.2}, "Mn2": {"Vzz_1e21_V_per_m2": -5.23, "asymmetry": 0.22, "Vzz_axis": "along c", "isotope": "55Mn", "quadrupole_coupling_size_MHz": 41.7, "highest_NQR_line_MHz": 12.4}, "Mn3": {"Vzz_1e21_V_per_m2": 4.23, "asymmetry": 0.59, "isotope": "55Mn", "quadrupole_coupling_size_MHz": 33.7, "highest_NQR_line_MHz": 9.56}, "Mn4": {"Vzz_1e21_V_per_m2": -4.43, "asymmetry": 0.44, "isotope": "55Mn", "quadrupole_coupling_size_MHz": 35.4, "highest_NQR_line_MHz": 10.2}, "Si": {"Vzz_1e21_V_per_m2": -1.77, "asymmetry": 0.75}}}, "structure": {"cell": {"a": 4.881, "c": 7.84}, "sites": [["Ta", "1a", 0, 0, 0], ["Ta", "1a", 0, 0, 0.3712], ["Ta", "1b", "1/3", "2/3", 0.515], ["Mn", "1c", "2/3", "1/3", 0.428], ["Mn", "1c", "2/3", "1/3", 0.932], ["Mn", "3d", 0.4942, 0.5058, 0.18], ["Mn", "3d", 0.8373, 0.1627, 0.686], ["Si", "1b", "1/3", "2/3", 0.8709]], "relaxed_in": "r²SCAN", "starting_structure": "a calculated one from the Alexandria database"}, "ground_state": {"method": "r²SCAN", "program": "dft", "energy_above_hull_meV_per_atom": 145, "magnetic_order": "antiferromagnetic"}, "notes_on_the_results": {"notes": ["By Löwdin's projections, Mn2's d orbitals hold 5.79 electrons, and dxy + dx²−y² − (dxz + dyz)/2 − dz² is −0.05, with z along the axis of Vzz; Mn3's d orbitals hold 5.82 electrons, and dxy + dx²−y² − (dxz + dyz)/2 − dz² is +0.08, with z along the axis of Vzz; Mn4's d orbitals hold 5.86 electrons, and dxy + dx²−y² − (dxz + dyz)/2 − dz² is −0.08, with z along the axis of Vzz. These counts move charge from anions to cations, so they compare only between sites with like neighbours, and to about 0.03 electron. A positive imbalance makes Vzz more positive, but uneven p orbitals, which aren't counted, often outweigh it.", "At Ta1, Ta2, Ta3 and Si, a coarser mesh of k-points may change the gradient by up to a quarter, or by 0.04 × 10²¹ V/m² where it is small.", "The gradients are those of the magnetic state, whose order, uneven filling of the orbitals or slight distortion can give a site a gradient or an asymmetry that the structure's symmetry forbids. Where it makes a site's atoms differ, the largest is given. Vzz runs from +4.00 to +4.23 at Mn3. An NQR line leaves out the hyperfine field of that order, which would split it.", "The remaining notes are on the crystal's structure and ground state.", "In its magnetic order, a distortion strains the crystal by up to 1.1% and shifts atoms by up to 0.08 Å, which is averaged out in the structure that is given."]}, "run_times": {"this_property": ["r²SCAN single point with electric field gradients, 2 runs (24 atoms, spin-polarised): 6.3 min (288 k-points) and 8.3 min (648 k-points) on 16 vCPUs (Intel Xeon).", "r²SCAN single point (24 atoms, 400 k-points, spin-polarised): 4.3 min on 16 vCPUs (Intel Xeon).", "Together these used 5.0 vCPU-hours."]}}